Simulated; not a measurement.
{"formula": "LiY(BH4)4", "space_group": "P-42m", "property": "Pockels effect", "method": {"name": "r²SCAN perturbation theory for χ⁽²⁾, the Raman tensors and the Born charges, and r²SCAN+rVV10 finite displacements for the vibrations at Γ, in a clamped cell at 0 K and at low optical frequency", "program": "The DFT code, with our own scripts for combining those by Veithen, Gonze and Ghosez's formula", "known_error": "In our tests on ten bulk crystals with gaps over 1.5 eV in r²SCAN, a main entry was typically 16% from the measured one and 0.6 to 1.3 times it, but three or four times off against films of AlN and GaN, and other entries were rougher."}, "notes": ["r is in Voigt's notation, with x, y and z along a, b and c. Symmetry gives the entries that aren't listed, and all change sign in the inverted crystal.", "Each largest value is over all polarisations of the light and directions of the field. The field's sense, which isn't given, is the one that makes r positive, and its parts' signs follow that.", "A field E changes the refractive index n by −n³rE/2.", "The groups that contain hydrogen are held in one orientation here. In a real crystal such groups often turn or are disordered, which can average their share of the effect away.", "The remaining notes are on the crystal's structure and ground state.", "The gap in r²SCAN+rVV10 is typically 20 to 30% too narrow, by our tests."], "values": {"largest_r_pm_per_V": 2.06, "largest_n3r_pm_per_V": 8.1, "largest_n3r_over_the_permittivity_along_the_field_pm_per_V": 1.94, "of_the_largest_r": {"light_polarised": "at θ = 48° from z and φ = 45° from x", "field": "at θ = 73° from z and φ = 45° from x", "electrons_part_pm_per_V": 0.95, "ions_part_pm_per_V": 1.1, "clamped_permittivity_along_the_field": 4.33, "vibrations_that_give_most": [{"frequency_cm-1": 180, "part_pm_per_V": 0.45, "kinetic_energy": "52% on B, 27% on H and 21% on Y"}, {"frequency_cm-1": 301, "part_pm_per_V": 0.38, "kinetic_energy": "91% on Li"}]}, "of_the_largest_n3r_over_the_permittivity": {"light_polarised": "at θ = 54° from z and φ = 45° from x", "field": "at θ = 52° from z and φ = 45° from x", "refractive_index": 1.585, "r_pm_per_V": 1.93, "electrons_part_pm_per_V": 0.97, "ions_part_pm_per_V": 0.96, "clamped_permittivity_along_the_field": 3.97, "vibrations_that_give_most": [{"frequency_cm-1": 180, "part_pm_per_V": 0.35, "kinetic_energy": "52% on B, 27% on H and 21% on Y"}, {"frequency_cm-1": 301, "part_pm_per_V": 0.3, "kinetic_energy": "91% on Li"}]}, "r_pm_per_V": {"r41": -1.97, "r63": -1.13}, "electrons_parts_pm_per_V": {"r41": -0.87, "r63": -0.79}, "ions_parts_pm_per_V": {"r41": -1.1, "r63": -0.34}, "refractive_indices_for_light_polarised": {"across c": 1.612, "along c": 1.539}}, "structure": {"cell": {"a": 6.128, "c": 5.538}, "sites": [["Li", "1a", 0, 0, 0], ["Y", "1d", 0.5, 0.5, 0], ["B", "4n", 0.2517, 0.2517, 0.2197], ["H", "4n", 0.131, 0.131, 0.3258], ["H", "4n", 0.2344, 0.2344, 0.9974], ["H", "8o", 0.2131, 0.4442, 0.2664]], "relaxed_in": "r²SCAN+rVV10", "starting_structure": "a calculated one from the Materials Project"}, "ground_state": {"method": "r²SCAN+rVV10", "program": "dft", "energy_above_hull_meV_per_atom": 15, "magnetic_order": "none"}, "notes_on_the_results": {"notes": ["The electrons' response keeps r²SCAN's own gap, which is about 6.2 eV on its k-mesh, though a mesh can miss the band edges. The cell is clamped, as above its acoustic resonances, so the part that a piezoelectric strain adds is left out.", "The product n³r is largest for about the same light and field as r.", "The remaining notes are on the crystal's structure and ground state.", "The crystal's relaxation began in space group P-42c with 44 atoms in the primitive cell, and ended within 0.03 Å of the higher symmetry of space group P-42m."]}, "run_times": {"this_property": ["r²SCAN DFPT Raman tensors and χ⁽²⁾ with their ground state (22 atoms, 3×3×3 k-mesh, 4×4×4 k-mesh for the density and further k-points of its own for the field's response): 13 s on 16 vCPUs (AMD EPYC).", "r²SCAN+rVV10 finite-difference Γ-point phonons with their ground state (22 atoms, 48 k-points): 29 s on 16 vCPUs (AMD EPYC).", "r²SCAN DFPT permittivity and Born charges with their ground state (22 atoms, 48 k-points, further k-points of its own for the field's response): 8 s on 16 vCPUs (AMD EPYC).", "Together these used 13 vCPU-minutes."]}}